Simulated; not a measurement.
{"formula": "ThNiIn", "space_group": "P-62m", "property": "surface energy and work function", "of": {"face": "(1 0 -1 0)", "termination": "half a plane of ThNiIn, with In at 1.54 Å beneath it as cut"}, "method": {"name": "r²SCAN on a slab", "program": "dft", "known_error": "In our r²SCAN tests, work functions were 0.2 eV too low on average and up to 0.7 (37 faces of 16 crystals), and five elements' mean surface energies within 21% of measurement; compounds' are untested."}, "notes": ["The slab has no spin, so any moment that Ni would take up at the face is left out.", "The surface stress is rough: in our test on one face of a metal, it went from 0.8 to 1.9 N/m with the mesh and the thickness.", "The cut leaves half of one plane on each side, and a face that ends in a whole plane can have very different values.", "The cut breaks 13.2 Th–In (3.38 Å), 13.2 Th–Ni (3.02 to 3.06 Å), 9.9 Ni–In (2.73 to 2.83 Å), 6.6 In–In (3.07 Å) and 6.6 Th–Th (3.81 Å) bonds per nm², for the two new faces together.", "The slab is bare and stoichiometric. A learned potential (PET-OMat) chose its cut and starting positions, from which r²SCAN relaxed it. A reconstruction may have been missed, and no other thickness was tried.", "The values leave out spin–orbit coupling."], "values": {"surface_energy_J_per_m2": 1.39, "work_function_eV": 3.84, "tensile_surface_stress_averaged_over_directions_N_per_m": 1.6, "outer_atoms_move_out_from_slab_middle_A": {"Ni": -0.46, "Th": -0.27, "In": 0.16}}, "structure": {"cell": {"a": 7.325, "c": 4.15}, "sites": [["Th", "3f", 0.4182, 0, 0], ["Ni", "1a", 0, 0, 0], ["Ni", "2d", "1/3", "2/3", 0.5], ["In", "3g", 0.7577, 0, 0.5]], "relaxed_in": "r²SCAN", "starting_structure": "a calculated one from the Materials Project", "slab": {"atoms": 36, "thickness_A": 12.7, "surface_cell": {"a": 4.15, "b": 14.65, "gamma": 90.0}}}, "ground_state": {"method": "r²SCAN", "program": "dft", "energy_above_hull_meV_per_atom": 0, "magnetic_order": "none"}, "notes_on_the_results": {"notes": ["Another cut of this face gives 1.39 J/m², as the mean of its two sides."]}, "run_times": {"this_property": ["The learned potential PET-OMat, first guess at the structure, which DFT may not use (9 atoms): 8 s on 4 vCPUs (Intel Xeon).", "The learned potential PET-OMat, screening and relaxations of candidate slabs, 3 runs (at most 112 atoms): from 28 s (1 face) to 3.3 min (11 faces) on 16 vCPUs (AMD EPYC), summing to 4.4 min.", "r²SCAN relaxation in a fixed cell, 4 runs (cell with vacuum): from 40 s (18 atoms, 45 k-points, 6 steps) to 86 s (36 atoms, 25 k-points, 5 steps) on 16 vCPUs (AMD EPYC), summing to 4.1 min.", "r²SCAN single point, 5 runs: from 29 s (27 atoms, 64 k-points, cell with vacuum) to 92 s (36 atoms, 56 k-points, cell with vacuum) on 16 vCPUs (AMD EPYC), summing to 5.4 min.", "r²SCAN single point, 3 runs (9 atoms): from 41 s (1,024 k-points) to 2.7 min (1,176 k-points) on 4 vCPUs (AMD EPYC), summing to 5.6 min.", "Together these used 4.1 vCPU-hours.", "These runs were for 4 cuts of its faces together."]}}